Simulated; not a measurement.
{"formula": "Mn2FeWO6", "space_group": "P1", "property": "infrared spectrum", "method": {"name": "r²SCAN+U (U = 1.7 eV on Mn, 2.5 eV on Fe and 3 eV on W), from the harmonic vibrations at Γ and the Born charges, with those charges from Berry phases, and with the electronic permittivity in HSE06", "program": "dft", "known_error": "In our tests of r²SCAN on 200 measured infrared and Raman lines of 41 crystals, half of the frequencies were within 1.6% and nine in ten within 7%, soft ones worst, but no intensity was compared with a measurement; none of those tests was on a magnet."}, "notes": ["In our tests HSE06's electronic permittivity was 5% below the measured one in MnO, and 7 to 25% below PBEsol+U's in four oxides.", "By symmetry, the optical modes are 27A, seen in both Raman and infrared spectra.", "Only a few kinds of bond are examined in naming a mode's motion, so it may also stretch others.", "The lines are at their harmonic, transverse frequencies. Stability away from Γ wasn't calculated. Intensities are areas, averaged over directions and for a mole of the formula as it's written. A relative one has the largest as 100. Only the main shares of the kinetic energy are given.", "The values leave out spin–orbit coupling.", "The remaining notes are on the crystal's structure and ground state.", "In our tests on oxides, the gap in r²SCAN with a U missed measured ones by 0.5 eV on average, and was about as often too wide as too narrow.", "With spin–orbit coupling a gap in r²SCAN+U is usually too narrow, so it needn't be nearer the real one than the gap without.", "r²SCAN+U can choose the wrong magnetic order, or give one to a crystal that really has none.", "With a U, an order of the d orbitals can distort a crystal far more than it really does."], "caution": "Some of these results are doubtful; see the notes after them.", "structure": {"cell": {"a": 5.286, "b": 5.292, "c": 5.53, "alpha": 117.43, "beta": 91.47, "gamma": 119.3}, "sites": [["Mn", "1a", 0, 0, 0], ["Mn", "1a", 0.4925, 0.9879, 0.4834], ["Fe", "1a", 0.7721, 0.546, 0.3276], ["W", "1a", 0.2813, 0.5623, 0.8448], ["O", "1a", 0.0815, 0.7247, 0.1225], ["O", "1a", 0.1635, 0.7041, 0.6335], ["O", "1a", 0.399, 0.4705, 0.1296], ["O", "1a", 0.5326, 0.4598, 0.6458], ["O", "1a", 0.6447, 0.0334, 0.1155], ["O", "1a", 0.9291, 0.1088, 0.6478]], "relaxed_in": "r²SCAN+U (U = 1.7 eV on Mn, 2.5 eV on Fe and 3 eV on W)", "starting_structure": "a calculated one from the Materials Project"}, "values": {"infrared_active_lines": 27, "strongest_line_cm-1": 357, "its_intensity_km_per_mol": 1474, "total_intensity_km_per_mol": 10586, "highest_polar_longitudinal_frequency_cm-1": 793, "lines": [{"frequency_cm-1": 105, "symmetry": "A", "relative_intensity": 1, "raman_active": true, "kinetic_energy": "Mn 78%, W 16%"}, {"frequency_cm-1": 151, "symmetry": "A", "relative_intensity": 10, "raman_active": true, "kinetic_energy": "Mn 48%, O 32%"}, {"frequency_cm-1": 161, "symmetry": "A", "relative_intensity": 16, "raman_active": true, "kinetic_energy": "Mn 49%, O 42%"}, {"frequency_cm-1": 168, "symmetry": "A", "relative_intensity": 13, "raman_active": true, "kinetic_energy": "Fe 59%, Mn 28%"}, {"frequency_cm-1": 183, "symmetry": "A", "relative_intensity": 6, "raman_active": true, "kinetic_energy": "Mn 34%, O 29%, Fe 19%"}, {"frequency_cm-1": 186, "symmetry": "A", "relative_intensity": 4, "raman_active": true, "kinetic_energy": "Mn 40%, Fe 21%, O 21%"}, {"frequency_cm-1": 197, "symmetry": "A", "relative_intensity": 59, "raman_active": true, "kinetic_energy": "Mn 55%, O 31%"}, {"frequency_cm-1": 204, "symmetry": "A", "relative_intensity": 30, "raman_active": true, "kinetic_energy": "Fe 36%, Mn 29%, O 28%"}, {"frequency_cm-1": 215, "symmetry": "A", "relative_intensity": 15, "raman_active": true, "kinetic_energy": "Mn 43%, O 33%, Fe 21%"}, {"frequency_cm-1": 223, "symmetry": "A", "relative_intensity": 14, "raman_active": true, "kinetic_energy": "O 71%"}, {"frequency_cm-1": 237, "symmetry": "A", "relative_intensity": 2, "raman_active": true, "kinetic_energy": "O 73%"}, {"frequency_cm-1": 268, "symmetry": "A", "relative_intensity": 15, "raman_active": true, "kinetic_energy": "O 41%, Mn 25%, Fe 18%"}, {"frequency_cm-1": 281, "symmetry": "A", "relative_intensity": 13, "raman_active": true, "kinetic_energy": "O 54%, Mn 24%"}, {"frequency_cm-1": 291, "symmetry": "A", "relative_intensity": 29, "raman_active": true, "kinetic_energy": "O 36%, W 35%, Mn 16%"}, {"frequency_cm-1": 342, "symmetry": "A", "relative_intensity": 5, "raman_active": true, "kinetic_energy": "O 96%"}, {"frequency_cm-1": 346, "symmetry": "A", "relative_intensity": 94, "raman_active": true, "kinetic_energy": "O 79%"}, {"frequency_cm-1": 357, "symmetry": "A", "relative_intensity": 100, "raman_active": true, "kinetic_energy": "O 82%"}, {"frequency_cm-1": 376, "symmetry": "A", "relative_intensity": 6, "raman_active": true, "kinetic_energy": "O 98%"}, {"frequency_cm-1": 445, "symmetry": "A", "relative_intensity": 36, "raman_active": true, "kinetic_energy": "O 96%"}, {"frequency_cm-1": 457, "symmetry": "A", "relative_intensity": 33, "raman_active": true, "kinetic_energy": "O 97%"}, {"frequency_cm-1": 479, "symmetry": "A", "relative_intensity": 37, "raman_active": true, "kinetic_energy": "O 98%"}, {"frequency_cm-1": 537, "symmetry": "A", "relative_intensity": 4, "raman_active": true, "kinetic_energy": "O 98%", "motion": "stretches Fe–O and W–O"}, {"frequency_cm-1": 557, "symmetry": "A", "relative_intensity": 5, "raman_active": true, "kinetic_energy": "O 97%", "motion": "stretches Fe–O and W–O"}, {"frequency_cm-1": 570, "symmetry": "A", "relative_intensity": 58, "raman_active": true, "kinetic_energy": "O 97%", "motion": "stretches W–O"}, {"frequency_cm-1": 615, "symmetry": "A", "relative_intensity": 53, "raman_active": true, "kinetic_energy": "O 96%", "motion": "stretches W–O"}, {"frequency_cm-1": 623, "symmetry": "A", "relative_intensity": 56, "raman_active": true, "kinetic_energy": "O 95%", "motion": "stretches W–O"}, {"frequency_cm-1": 785, "symmetry": "A", "relative_intensity": 4, "raman_active": true, "kinetic_energy": "O 100%", "motion": "stretches W–O"}]}, "ground_state": {"method": "r²SCAN+U", "program": "dft", "energy_above_hull_meV_per_atom": 33, "magnetic_order": "antiferromagnetic"}, "notes_on_the_results": {"notes": ["The second strongest line, at 346 cm⁻¹, is 94% as strong as the strongest, so a small error could make them change places.", "The Born charges, as means over directions and each element's atoms, are 2.46 for Mn, 2.66 for Fe, 7.63 for W and −2.54 for O. A line's dipole needn't follow from the mean Born charges, since their principal values run from 1.74 to 2.83 for Mn and from −4.40 to −1.39 for O.", "The remaining notes are on the crystal's structure and ground state.", "The crystal's relaxation began in space group R3 with 10 atoms in the primitive cell, and didn't keep that symmetry.", "The lowest calculated mixture of competing phases rests on the fitted energy of Fe, with which that metal's compounds are usually off by 0.1 eV for each of its atoms, and seldom by over 0.3. Alloys and other metal-rich compounds of Fe are left out in r²SCAN+U, and one of them might lower the mixture."]}, "run_times": {"this_property": ["r²SCAN+U finite-difference Γ-point phonons with their ground state (20 atoms, 75 k-points, spin-polarised): 1.9 h on 16 vCPUs (AMD EPYC).", "r²SCAN+U single point with Berry-phase polarisation, 61 runs (20 atoms, 108 k-points, spin-polarised): 2.1 to 6.7 min each on 16 vCPUs, summing to 3.4 h.", "HSE06 single point (20 atoms, 24 k-points, spin-polarised): 10 min on 16 vCPUs (AMD EPYC).", "HSE06 DFPT permittivity and Born charges with their ground state (20 atoms, 24 k-points, spin-polarised): 53 min on 32 vCPUs (AMD EPYC).", "Together these used 115 vCPU-hours."]}}